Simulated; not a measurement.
{"formula": "Ag6SeSF2", "space_group": "P1", "property": "relaxed structure and formation energy", "method": {"name": "r²SCAN", "program": "dft", "known_error": "On compounds other than oxides and halides in our tests, it missed measured formation enthalpies by 0.06 eV per atom and volumes by 1.6% on average. Its competing phases and elements may have used any of our builds. Put on one zero, their energies agreed within 0.13 meV per atom in nine of ten, but about one magnetic run in fifty ended in another state."}, "notes": ["The hull is built from a list of measured and predicted phases of these elements, in the same method. Most of those were relaxed by a learned potential and then loosely by DFT, which in a few left the potential's cell as it was.", "In our tests the cohesive energies of 22 transition metals missed by 0.4 eV per atom on average, and a compound carries its elements' errors in proportion.", "A label such as Ag1 counts that element's sites, in the structure's order.", "The formation energy is relative to fcc Ag, trigonal Se, orthorhombic S₈ and F₂ molecules.", "Our list of phases has no other structure of this formula, so none was compared.", "r²SCAN puts Cu's and Ag's filled d levels too high, so such a compound's gap is typically 0.6 to 1.1 eV too narrow, and can close."], "values": {"formation_energy_eV_per_atom": -0.548, "energy_above_hull_meV_per_atom": 17, "cohesive_energy_eV_per_atom": 2.99, "band_gap_eV": 0.73, "gap_is_direct": false, "least_direct_gap_eV": 1.26, "density_g_per_cm3": 7.07, "volume_Å3_per_atom": 18.71, "magnetic_order": "none", "dimensions_of_bonding": 3, "is_polar": true, "nearest_neighbours_Å": {"Ag–F": 2.26, "Ag–S": 2.41, "Ag–Se": 2.57}, "neighbours": {"Ag1": "1 S at 2.41 Å, 2 F at 2.56 and 2.82 Å, 1 Se at 2.57 Å and 4 Ag at 2.81 to 3.03 Å", "Ag2": "2 F at 2.42 and 2.61 Å, 1 S at 2.59 Å, 1 Se at 2.66 Å and 3 Ag (1 at 2.85, 1 at 2.96 and 1 at 2.98 Å) [AgF₂SSe, with angles of 86 to 131°]", "Ag3": "1 S at 2.43 Å, 2 F at 2.50 and 2.85 Å, 1 Se at 2.58 Å and 4 Ag at 2.85 to 2.98 Å", "Ag4": "1 F at 2.31 Å, 1 S at 2.53 Å, 5 Ag at 2.81 to 3.02 Å and 1 Se at 2.87 Å", "Ag5": "1 F at 2.36 Å, 1 S at 2.52 Å, 1 Se at 2.62 Å and 2 Ag at 2.81 and 3.02 Å [AgFSSe, with angles of 97, 106 and 152°]", "Ag6": "2 F at 2.26 and 2.44 Å (127° apart), 1 Se at 2.69 Å, 1 S at 2.74 Å and 4 Ag at 2.81 to 3.03 Å", "Se": "6 Ag at 2.57 to 2.87 Å", "S": "6 Ag at 2.41 to 2.74 Å", "F1": "5 Ag at 2.26 to 2.85 Å", "F2": "5 Ag (4 at 2.31 to 2.50 and 1 at 2.82 Å)"}, "lowest_mixture_of_other_formulas": [{"formula": "Ag3SeF", "space_group": "P2_1/c", "share_of_atoms": 0.5, "formation_energy_eV_per_atom": -0.573, "structure_is_from": "OQMD"}, {"formula": "Ag2S", "space_group": "Cmcm", "share_of_atoms": 0.2, "formation_energy_eV_per_atom": -0.125, "structure_is_from": "the Materials Project"}, {"formula": "Ag3SF2", "space_group": "Immm", "share_of_atoms": 0.2, "formation_energy_eV_per_atom": -0.845, "structure_is_from": "Alexandria"}, {"formula": "Ag2F", "space_group": "P-3m1", "share_of_atoms": 0.1, "formation_energy_eV_per_atom": -0.847, "structure_is_from": "the Materials Project"}], "energy_above_that_mixture_meV_per_atom": 17}, "structure": {"cell": {"a": 6.123, "b": 6.396, "c": 6.385, "alpha": 61.15, "beta": 64.39, "gamma": 62.47}, "sites": [["Ag", "1a", 0, 0, 0], ["Ag", "1a", 0.0258, 0.6277, 0.8346], ["Ag", "1a", 0.0957, 0.4034, 0.5078], ["Ag", "1a", 0.3201, 0.8047, 0.3064], ["Ag", "1a", 0.5473, 0.837, 0.6215], ["Ag", "1a", 0.6477, 0.2969, 0.3427], ["Se", "1a", 0.3668, 0.1815, 0.8189], ["S", "1a", 0.7907, 0.6831, 0.2613], ["F", "1a", 0.6752, 0.4451, 0.9342], ["F", "1a", 1.0003, 0.0489, 0.5359]], "relaxed_in": "r²SCAN", "before_relaxation": {"source": "a calculated one from the Alexandria database", "space_group": "P1", "cell": {"a": 6.292, "b": 6.517, "c": 6.536, "alpha": 60.21, "beta": 63.49, "gamma": 62.01}, "sites": [["Ag", "1a", 0, 0, 0], ["Ag", "1a", 0.0215, 0.6319, 0.8349], ["Ag", "1a", 0.0807, 0.416, 0.5072], ["Ag", "1a", 0.3194, 0.8286, 0.3013], ["Ag", "1a", 0.5428, 0.8521, 0.6078], ["Ag", "1a", 0.631, 0.3194, 0.3351], ["Se", "1a", 0.3542, 0.1908, 0.8087], ["S", "1a", 0.7846, 0.6906, 0.2565], ["F", "1a", 0.6652, 0.4605, 0.9284], ["F", "1a", 0.9827, 0.0572, 0.528]]}}, "notes_on_the_results": {"notes": ["DFT reaches this structure both by itself and after a learned potential has taken the relaxation's first steps. No distortion of lower symmetry was looked for, except any that an order of spins or orbitals brings, so the crystal may be unstable against one.", "Through its 1 Se, 1 S and 1 to 2 F, each Ag shares a face with 0 to 1 Ag, edges with 0 to 4 Ag, and corners with 9 to 14 Ag (Ag–Se/F/S–Ag 62 to 168°).", "No moments survive from a start with parallel spins.", "The band gap is indirect, from a point near k = (0.49, −0.21, 0.29) to Γ. The least direct gap lies at a point near k = (0.06, 0.1, 0.09). Here k is in the reciprocal axes of the conventional cell."]}, "run_times": {"relaxation_and_ground_state": ["The learned potential PET-MAD, first guess at the structure, which DFT may not use (10 atoms): 15 s on 4 vCPUs (AMD EPYC).", "r²SCAN single point, 2 runs (10 atoms, 48 k-points, spin-polarised): 21 to 29 s each on 4 vCPUs (AMD EPYC).", "r²SCAN single point, 2 runs (10 atoms, 6×6×6 k-mesh): 17 to 21 s each on 16 vCPUs (AMD EPYC).", "r²SCAN relaxation, 2 runs (10 atoms): 14 s (48 k-points, 6 steps) and 32 s (5×5×5 k-mesh, 8 steps) on 16 vCPUs (AMD EPYC).", "r²SCAN single point with band energies, 3 runs (10 atoms, 5×5×5 k-mesh): from 14 s (bands at 74 k-points) to 25 s (bands at 374 k-points) on 16 vCPUs (AMD EPYC), summing to 54 s.", "r²SCAN single point with band energies (10 atoms, 5×5×5 k-mesh, bands at 15 k-points): 31 s on 4 vCPUs (AMD EPYC).", "Together these used 43 vCPU-minutes."]}}